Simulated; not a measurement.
{"formula": "Tl5ScSe4", "space_group": "C2/m", "property": "orbital make-up of the electronic states", "method": {"name": "r²SCAN+rVV10, with Löwdin's projections of the states", "program": "our DFT code", "known_error": "In our tests on 61 crystals, our DFT code and VASP agreed within 0.05 eV on a centre and 1 point on a share nine times in ten, but another choice of orbitals often changes a share by 10 to 60% of itself, and typically moves a centre by 0.1 eV, or by 0.3 for an early metal's d and 0.7 for a metal's p."}, "notes": ["Our DFT code projects the states on free atoms' orbitals, made orthogonal by Löwdin's method, and our own script averages over energy, so counts and shares are approximate.", "A shell's centre is the mean energy of the middle 80% of its filled states, over all its element's atoms, and its marks are the means around their 10% and 90% points. Its count includes its share of the bonds, so a formally empty shell has one too.", "Energies are from the valence-band top, and states are counted down to −17 eV. A shell may have gaps between its marks, so its centre is a mean and needn't be a level. Weight in a distant band can pull a mark far out, and the centre too.", "The shares of the highest filled and the lowest empty state are means over any states that are degenerate with them. Those within 0.3 eV can differ, since a flatter band nearby can outweigh that state.", "The rest of the states lies in shells that aren't named, such as most elements' outer s, or in no orbital, as between the atoms. Most metals' empty p shells aren't projected on, so their neighbours' counts and shares take in part of that weight.", "The d shell of Sc is wide enough to take in part of the neighbours' states, so its weight in the filled states can be too high.", "These states are calculated without spin–orbit coupling, which would split Se 4p and Tl 6p.", "The remaining notes are on the crystal's structure and ground state.", "With spin–orbit coupling a gap in r²SCAN+rVV10 is usually too narrow, so it needn't be nearer the real one than the gap without."], "caution": "The crystal's structure or ground state is in some doubt; see the notes after the results.", "structure": {"cell": {"a": 18.191, "b": 4.103, "c": 8.43, "beta": 111.64}, "sites": [["Tl", "2a", 0, 0, 0], ["Tl", "4i", 0.3016, 0, 0.1847], ["Tl", "4i", 0.346, 0, 0.717], ["Sc", "2c", 0, 0, 0.5], ["Se", "4i", 0.1555, 0, 0.5345], ["Se", "4i", 0.4707, 0, 0.2657]], "relaxed_in": "r²SCAN+rVV10", "starting_structure": "a calculated one from the Alexandria database"}, "values": {"filled_shells": {"Tl 6s": {"electrons_per_atom": 1.7, "centre_eV": -5.29, "lower_mark_eV": -7.2, "upper_mark_eV": -1.5}, "Tl 6p": {"electrons_per_atom": 1.1, "centre_eV": null, "lower_mark_eV": null, "upper_mark_eV": -1.4}, "Sc 3d": {"electrons_per_atom": 1.6, "centre_eV": null, "lower_mark_eV": null, "upper_mark_eV": -1.4}, "Se 4p": {"electrons_per_atom": 4.6, "centre_eV": -2.51, "lower_mark_eV": -5.3, "upper_mark_eV": -1.1}}, "shares_within_0.3_eV_of_the_valence_band_top_percent": {"Se 4p": 66, "Tl 6s": 25, "Tl 6p": 7, "Sc 3d": 1, "the rest": 1}, "shares_within_0.3_eV_of_the_conduction_band_bottom_percent": {"Tl 6p": 75, "Se 4p": 8, "Tl 6s": 6, "Sc 3d": 2, "the rest": 9}, "shares_of_the_highest_filled_state_percent": {"Se 4p": 69, "Tl 6s": 26, "Tl 6p": 3, "the rest": 1}, "shares_of_the_lowest_empty_state_percent": {"Tl 6p": 76, "Se 4p": 7, "Tl 6s": 5, "Sc 3d": 3, "the rest": 9}}, "ground_state": {"method": "r²SCAN+rVV10", "program": "our DFT code", "energy_above_hull_meV_per_atom": 31, "magnetic_order": "none"}, "notes_on_the_results": {"notes": ["Part of Tl 6p lies far down, among the s bands, which pull its lower mark down to −12.7 eV, and can pull its centre too, which comes out at −4.37 eV, so neither is given as a value.", "Part of Sc 3d lies far down, among the s bands, which pull its lower mark down to −8.7 eV, and can pull its centre too, which comes out at −2.64 eV, so neither is given as a value.", "The remaining notes are on the crystal's structure and ground state.", "In r²SCAN+rVV10, a gap as narrow as this crystal's is often half the real one, or less."]}, "run_times": {"this_property": ["Our DFT code, r²SCAN+rVV10 single point with density of states (10 atoms, 256 k-points, 1,372-point k-mesh for the density of states): 56 s on 16 vCPUs (Intel Xeon)."]}}